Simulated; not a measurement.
{"formula": "Yb2OsB6", "space_group": "Pbam", "property": "plasma frequency and Fermi velocity", "method": {"name": "r²SCAN", "program": "The DFT code and BoltzTraP2 26.3.1", "known_error": "In our tests on 28 metals, its plasma frequencies missed the measured ones by 13% in the median and were mostly too high, most of all in the magnets Fe and FeSn, at 1.7 and 2.6 times the measured."}, "notes": ["BoltzTraP2 interpolated the bands from 268 irreducible k-points. The sums over the Fermi surface are at 300 K, without spin–orbit coupling. The plasma frequency is Drude's, unscreened. All electrons are taken to have one mean free path λ, which isn't calculated. Correlations that make electrons heavier are left out.", "These are the figures of the magnetic order that is given, and can change much with that order.", "The remaining notes are on the crystal's structure and ground state.", "r²SCAN binds trivalent Yb too weakly, by about 0.6 eV for each Yb atom beyond its usual error, and divalent YbCl₂ by 0.4, in our tests against measurement. It also puts Yb's filled 4f levels too high, which narrows the gap of a compound of divalent Yb or closes it.", "r²SCAN can give a metal moments that are too large, or that the real one lacks, and can choose the wrong order."], "caution": "The crystal's structure or ground state is in some doubt; see the notes after the results.", "structure": {"cell": {"a": 9.072, "b": 11.44, "c": 3.594}, "sites": [["Yb", "4g", 0.0574, 0.1298, 0], ["Yb", "4g", 0.1778, 0.4144, 0], ["Os", "4g", 0.1381, 0.6795, 0], ["B", "4h", 0.0185, 0.288, 0.5], ["B", "4h", 0.0534, 0.5669, 0.5], ["B", "4h", 0.0993, 0.9721, 0.5], ["B", "4h", 0.1302, 0.815, 0.5], ["B", "4h", 0.2085, 0.2348, 0.5], ["B", "4h", 0.2505, 0.0809, 0.5]], "relaxed_in": "r²SCAN", "starting_structure": "a calculated one from the Materials Project"}, "values": {"plasma_frequency_eV": 0.89, "rms_fermi_velocity_1e5_m_per_s": 0.58, "resistivity_times_mean_free_path_1e-16_ohm_m2": 46.6, "lowest_plasma_frequency_eV": 0.47, "highest_plasma_frequency_eV": 1.34, "resistivity_times_mean_free_path_along_best_axis_1e-16_ohm_m2": 20.7, "resistivity_times_mean_free_path_along_worst_axis_1e-16_ohm_m2": 163}, "ground_state": {"method": "r²SCAN", "program": "dft", "energy_above_hull_meV_per_atom": 0, "magnetic_order": "antiferromagnetic", "kind_of_order_is_decided_in_this_method": false}, "notes_on_the_results": {"notes": ["The plasma frequency is 1.34 eV along c, 0.61 along a and 0.47 along b, with a root mean square of 0.89. On their own k-mesh, these sums have 0.95 states per eV and atom at the Fermi level.", "The resistivity times λ is 20.7 × 10⁻¹⁶ Ω m² along c, 98.9 along a and 163 along b, with a harmonic mean of 46.6.", "The remaining notes are on the crystal's structure and ground state.", "The magnetic order is undecided, since the lowest states are too close to rank with confidence.", "Spin–orbit coupling takes the ground state's density of states at the Fermi level from 0.78 to 0.95 per eV per atom. So large a change may come from a sharp peak, and is then unreliable."]}, "run_times": {"this_property": ["r²SCAN single point with band energies, 8 runs (36 atoms, 240 k-points, spin-polarised): from 2.4 min (bands at 50 k-points) to 4.6 min (bands at 160 k-points) on 16 vCPUs (AMD EPYC), summing to 28 min.", "BoltzTraP2, band interpolation and Boltzmann transport, 3 runs (36 atoms, 24 bands): from 8 s (268 irreducible k-points) to 9 s (105 irreducible k-points) on 4 vCPUs (AMD EPYC), summing to 26 s.", "Together these used 7.5 vCPU-hours."]}}